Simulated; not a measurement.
{"formula": "NH4MgPO4·6H2O", "space_group": "Pmn2_1", "property": "point defect", "of": {"defect": "O on N's site"}, "method": {"name": "r²SCAN+rVV10 supercell at one k-point, searched from several starting structures in PBEsol, corrected for its size, and set against HSE06's band edges", "program": "VASP 6.6.1, with our DFT code for the band edges and the permittivity, and pydefect 0.10.1 for the correction"}, "notes": ["Charges from +1 to −1 were calculated, in a supercell of 116 atoms whose images lie 9.2 Å apart. There, at one mean-value k-point, away from Γ, VASP relaxed 13 defect structures with PBEsol, and then, with r²SCAN+rVV10, the best at each charge that the defect held. A relaxation stops, often at its first step in the second functional, once it is predicted to gain under 4 meV more in the first or 8 meV in the second, and that gain is counted. One that runs out of steps may have up to 50 meV left. The size correction (after Kumagai and Oba) uses a static permittivity of 5.4 to 6.9 by axis.", "Only the nearest neighbours are listed, so longer bonds may be left out.", "The remaining notes are on the crystal's structure and ground state.", "In a crystal of molecules, the gap in r²SCAN+rVV10 was typically 35 to 45% narrower than by G₀W₀ in our tests."], "caution": "Some of these results are doubtful; see the notes after them.", "values": {"stable_charges": null, "transition_levels": null, "formation_energy_with_fermi_level_at_valence_band_top_eV": null, "formation_energy_with_fermi_level_in_mid_gap_eV": null}, "structure": {"cell": {"a": 6.902, "b": 6.049, "c": 11.128}, "sites": [["N", "2a", 0, 0.1217, 0.0003], ["H", "2a", 0, 0.1449, 0.0915], ["H", "2a", 0, 0.2709, 0.9529], ["H", "2a", 0, 0.678, 0.3959], ["H", "2a", 0, 0.7769, 0.5278], ["H", "4b", 0.1205, 0.0275, 0.9803], ["H", "4b", 0.1169, 0.5084, 0.2412], ["H", "4b", 0.1808, 0.877, 0.7166], ["H", "4b", 0.1798, 0.6673, 0.9331], ["H", "4b", 0.202, 0.2953, 0.5544], ["H", "4b", 0.2512, 0.1245, 0.7298], ["Mg", "2a", 0, 0.1289, 0.3613], ["P", "2a", 0, 0.499, 0.733], ["O", "2a", 0, 0.4469, 0.2819], ["O", "2a", 0, 0.5198, 0.8714], ["O", "2a", 0, 0.7314, 0.6752], ["O", "2a", 0, 0.8163, 0.4412], ["O", "4b", 0.1839, 0.3755, 0.6918], ["O", "4b", 0.2062, 0.0304, 0.2411], ["O", "4b", 0.2224, 0.235, 0.4718]], "relaxed_in": "r²SCAN+rVV10", "starting_structure": "a measured one from the Crystallography Open Database"}, "ground_state": {"method": "r²SCAN+rVV10", "program": "our DFT code", "energy_above_hull_meV_per_atom": 0, "magnetic_order": "none"}, "notes_on_the_results": {"notes": ["The band edges are HSE06's, by our DFT code, 6.7 eV apart. Aligned by the mean electrostatic potential, HSE06's valence-band top lies 0.79 eV below r²SCAN+rVV10's, and its conduction-band bottom 0.51 eV above r²SCAN+rVV10's, whose gap is 5.42 eV with the supercell's settings. Unless it is said below, a deep level stays put while those edges move, so its depth changes by that edge's shift.", "The defect's levels aren't settled, since at a charge of +1 and −1 a run didn't finish or didn't settle.", "The study goes on without counting those runs of the defect, so none of the numbers below is settled. As the Fermi level rises through the gap, the defect's charge goes from +1 to −1. (+1/−1) lies 4.01 eV above the valence-band top and 2.71 eV below the conduction-band bottom. It takes more than one electron at once (negative U), and there the charge 0 lies 2.10 eV higher.", "At a charge of +1, it has 2 H at 0.99 Å, where N had 4 H at 1.03 Å (of which 2 H are now 1.60 to 1.81 Å away), and one H atom has moved 1.0 Å away from the defect's site. At a charge of −1, it has 2 H at 0.97 Å, where N had 4 H at 1.03 Å (of which 2 H are now 2.13 to 2.85 Å away), and lies 1.1 Å off the site, and one H atom has moved 1.6 Å away from the defect's site.", "Formation energy, not settled: 0.70 eV with the Fermi level in mid-gap (−2.66 eV at the valence-band top and −1.36 eV at the conduction-band bottom), with chemical potentials, counted from the elements at 0 K, of −2.49 eV for O and −1.03 eV for N, in equilibrium with N₂ gas at 1000 K and 1 bar, solid H₂O from the Materials Project and solid MgHPO₄·3H₂O from the Materials Project. By these energies the crystal can't form from H₂, N₂ and O₂ at 1000 K and 1 bar (−0.71 eV for H, −1.03 eV for N and −1.10 eV for O), so the growth that needs the least of those gases is taken, whether or not it is the best. Where the energy is below zero, the defect would form until it had moved the Fermi level.", "At a charge of +1 and −1 at least one starting structure didn't settle, or rearranged the whole cell, and is left out."], "on_the_method": {"known_error": "This sort of defect wasn't checked systematically, but donors' levels deeper than 0.1 eV were 0.4 eV from measured ones on average, and anion vacancies' 0.6 eV; formation energies were 0.5 eV off for Schottky and Frenkel pairs, nearly all in halides, and a like calculation of neutral oxygen vacancies was 0.8 eV off."}}, "run_times": {"this_property": ["Our DFT code, r²SCAN single point (58 atoms, 24 k-points): 25 s on 4 vCPUs (AMD EPYC).", "Our DFT code, r²SCAN single point (58 atoms, 90 k-points): 10 s on 16 vCPUs (AMD EPYC).", "Our DFT code, r²SCAN single point with band energies, 3 runs (58 atoms): from 16 s (24 k-points, bands at 58 k-points) to 25 s (75 k-points, bands at 4 k-points) on 16 vCPUs, summing to 64 s.", "Our DFT code, HSE06 single point with band energies (58 atoms, 18 k-points, bands at 1 k-point): 94 s on 16 vCPUs (AMD EPYC).", "Our DFT code, r²SCAN DFPT Γ-point phonons, permittivity and Born charges with their ground state (58 atoms, 24 k-points, further k-points of its own for the field's response): 4.7 min on 16 vCPUs (Intel Xeon).", "pydefect, finite-size charge corrections, 16 runs: 2 to 3 s each on 4 vCPUs (AMD EPYC), summing to 35 s.", "Its runs, timed or not, include those on the perfect crystal, and any on an element, but not those behind its hull of competing phases."]}}